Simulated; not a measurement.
{"material": "amorphous Sn₆₃Zn₃₂Zr₅ oxide", "family": "amorphous oxide semiconductors", "design": {"base": "Sn", "second": "Zn", "second_percent": 32, "third": "Zr", "third_percent": 5, "fourth": null, "fourth_percent": 0}, "nominal_atomic_percent": {"O": 62.69, "Sn": 23.51, "Zn": 11.94, "Zr": 1.87}, "method": "One cell of this glass, which learned potentials quenched from the melt and DFT then relaxed. One cell's values scatter about the glass's. Springs kept the hot anions from pairing. So fast a quench leaves more disorder than a real glass has, and the composition may really crystallise or unmix. VASP then calculated the cells in r²SCAN+rVV10 at one k-point, without spin. A cell counts as relaxed if no force is over 0.15 eV/Å. A learned potential proposes how the ions follow a strain or a field, and directions in which it slides are pinned. That can leave one cell's modulus a fifth too high. The moduli are Voigt's averages, an upper bound. Neighbours are counted within 1.32 times the cation's usual distance to its three nearest anions, and their means are over the cations. The mean bond length averages each kind of bond's median. The formation energy is from the elements' crystals and molecules, whose runs had their own cutoff and k-meshes, with no correction. The electrons' responses are plain r²SCAN's. ε∞ is from our DFT code, by perturbation theory on a 3×3×3 mesh, with the cells as VASP had relaxed them. The ions' part of κ is VASP's, with Born charges from a finite field at one k-point. The spectrum is VASP's, of independent electrons on a 3×3×3 mesh, with the empty bands raised by HSE06's shift. Tauc's line is fitted where α is 30,000 to 200,000 per cm, and no gap is given where it ends well below the cells' lowest transitions. The index is at 633 nm, from our DFT code's ε∞, with that spectrum's dispersion.", "check_against_measurements": {"summary": "Against measurements on dense films and bulk glasses of oxides and oxynitrides, this method's mean error, and its root-mean-square error in a change, were: density 1% low and 5% (45 cases); Young's modulus 18% low and 21% (29 cases); index 1% high and 3% (34 cases); dielectric constant κ 3% low and 37% (76 cases); Tauc gap 13% low and 23% (31 cases, and 1 with no value). Over amorphous materials of all sorts, they were 1% high and 2% for 50 bond lengths, and 1% high and 13% for 53 coordination numbers. No formation energy or thermal conductivity was compared. Those cases had ε∞ from VASP's finite field at one k-point, so the index and κ with our DFT code's ε∞ haven't been compared with measurements.", "properties": {"density": {"bar": "met", "least_change_taken_as_resolved": "12%"}, "Young's modulus": {"bar": "missed, with an error in a change of 21% (23% among films), against a bar of 11% and 64% for predicting no change", "least_change_taken_as_resolved": "26%"}, "refractive index": {"bar": "missed, with an error in a change of 4.1% among films, against a bar of 3.5% and 19% for predicting no change", "least_change_taken_as_resolved": "7%"}, "dielectric constant κ": {"bar": "missed, with an error in a change of 37% (45% among films), against a bar of 15% and 90% for predicting no change", "least_change_taken_as_resolved": "57%"}, "mean bond length": {"bar": "missed, with an error in a change of 2.7% among films, against a bar of 2% and 22% for predicting no change", "least_change_taken_as_resolved": "4%"}, "mean coordination number": {"bar": "missed, with an error in a change of 13% (15% among films), against a bar of 10% and 69% for predicting no change", "least_change_taken_as_resolved": "17%"}}}, "atoms_in_the_cell": {"O": 64, "Sn": 24, "Zn": 12, "Zr": 2}, "density_g_per_cm3": 6.208, "youngs_modulus_gpa": 130.113, "mean_coordination": 5.447, "mean_bond_length_angstrom": 2.059, "formation_energy_ev_per_atom": -1.817, "static_dielectric_constant": 13.221, "refractive_index": 2.126, "bulk_modulus_gpa": 126.467, "shear_modulus_gpa": 48.969, "electronic_dielectric_constant": 4.291, "hse06_gap_between_levels_at_gamma_ev": 2.381, "failures": [], "structure_from_the_learned_potential": {"cubic_cell_side_angstrom": 10.916, "positions_angstrom": {"O": [[1.625, 8.913, 2.661], [0.222, 0.628, 3.205], [7.447, 8.181, 5.278], [1.575, 6.528, 0.458], [10.449, 8.244, 0.994], [2.02, 0.936, 10.882], [0.668, 4.031, 0.5], [7.276, 9.28, 2.362], [9.27, 3.188, 0.084], [6.293, 5.938, 4.388], [1.322, 8.8, 10.135], [2.815, 5.982, 5.291], [0.82, 10.588, 7.891], [8.82, 5.755, 6.413], [2.991, 9.615, 5.366], [7.781, 4.6, 2.064], [9.624, 8.573, 3.293], [2.054, 3.098, 4.903], [7.967, 8.541, 10.496], [8.383, 0.113, 4.417], [10.644, 5.831, 2.964], [8.158, 0.07, 9.219], [5.024, 7.238, 6.796], [4.153, 1.551, 5.706], [2.592, 3.005, 2.308], [10.574, 3.333, 3.173], [0.428, 4.851, 6.064], [5.386, 10.182, 3.889], [3.261, 8.997, 8.218], [5.967, 10.347, 7.11], [7.04, 2.15, 10.078], [6.589, 4.588, 6.952], [3.616, 3.603, 10.635], [9.12, 3.717, 8.408], [6.708, 7.206, 1.33], [10.796, 8.276, 5.89], [8.45, 1.594, 2.262], [5.533, 10.277, 9.659], [8.11, 3.244, 4.618], [3.361, 6.305, 9.134], [6.729, 0.251, 0.904], [4.09, 9.136, 1.158], [6.939, 2.076, 7.022], [4.633, 1.988, 8.439], [3.734, 4.311, 7.469], [4.992, 4.603, 2.451], [10.374, 1.418, 9.325], [6.339, 5.122, 10.021], [1.547, 7.229, 7.391], [1.542, 2.889, 8.514], [4.813, 3.869, 4.811], [5.239, 7.868, 9.981], [5.774, 2.034, 3.247], [7.166, 7.779, 8.044], [0.114, 5.507, 8.938], [9.993, 7.818, 8.61], [4.412, 7.748, 3.537], [9.068, 10.125, 6.916], [2.335, 5.566, 2.893], [3.955, 6.194, 0.77], [10.113, 10.812, 0.51], [3.115, 0.541, 2.993], [9.924, 2.13, 6.026], [9.292, 6.076, 0.368]], "Sn": [[10.843, 3.462, 9.54], [8.415, 3.522, 6.582], [9.132, 9.223, 5.106], [4.196, 5.814, 3.883], [6.914, 6.502, 6.281], [6.899, 0.366, 2.943], [3.417, 9.498, 3.215], [8.534, 9.166, 8.593], [3.709, 2.272, 3.852], [2.6, 4.643, 1.041], [0.97, 4.619, 4.128], [3.286, 6.256, 7.174], [1.727, 9.158, 6.838], [5.115, 3.041, 6.715], [5.221, 8.832, 8.172], [6.332, 0.913, 8.649], [9.646, 1.724, 3.973], [9.753, 4.469, 1.638], [10.613, 6.453, 7.068], [10.889, 7.07, 10.296], [8.532, 1.165, 0.163], [6.6, 3.926, 3.508], [0.677, 10.745, 9.982], [8.616, 7.816, 1.598]], "Zn": [[4.506, 4.735, 9.43], [3.034, 2.085, 9.615], [4.712, 10.647, 5.698], [10.131, 0.832, 7.434], [1.626, 1.323, 1.906], [5.836, 5.521, 1.001], [6.264, 8.231, 3.715], [0.938, 7.203, 2.339], [7.041, 6.872, 9.922], [1.798, 3.384, 6.755], [7.745, 3.889, 9.793], [10.832, 9.884, 2.269]], "Zr": [[6.007, 9.275, 0.53], [3.196, 7.747, 10.612]]}}, "structure_relaxed_by_dft": {"cubic_cell_side_angstrom": 10.899, "positions_angstrom": {"O": [[1.618, 8.901, 2.666], [0.218, 0.634, 3.207], [7.435, 8.166, 5.274], [1.576, 6.516, 0.455], [10.434, 8.236, 0.986], [2.019, 0.92, 10.872], [0.67, 4.021, 0.502], [7.26, 9.267, 2.357], [9.254, 3.185, 0.091], [6.285, 5.925, 4.381], [1.316, 8.78, 10.103], [2.802, 5.972, 5.274], [0.81, 10.57, 7.881], [8.806, 5.741, 6.4], [2.978, 9.6, 5.351], [7.76, 4.601, 2.057], [9.603, 8.55, 3.29], [2.04, 3.08, 4.891], [7.965, 8.546, 10.485], [8.366, 0.118, 4.416], [10.611, 5.83, 2.964], [8.171, 0.084, 9.195], [5.008, 7.218, 6.781], [4.144, 1.543, 5.695], [2.587, 3.003, 2.299], [10.555, 3.333, 3.171], [0.425, 4.842, 6.059], [5.374, 10.173, 3.882], [3.258, 9.02, 8.205], [5.974, 10.318, 7.096], [7.023, 2.151, 10.059], [6.57, 4.579, 6.949], [3.624, 3.593, 10.618], [9.111, 3.704, 8.395], [6.7, 7.195, 1.312], [10.778, 8.262, 5.877], [8.433, 1.611, 2.265], [5.555, 10.257, 9.64], [8.091, 3.245, 4.612], [3.359, 6.295, 9.118], [6.722, 0.259, 0.904], [4.074, 9.127, 1.156], [6.934, 2.066, 6.993], [4.629, 1.969, 8.419], [3.722, 4.291, 7.453], [4.977, 4.587, 2.44], [10.364, 1.422, 9.324], [6.335, 5.118, 9.997], [1.547, 7.218, 7.381], [1.55, 2.882, 8.513], [4.798, 3.865, 4.802], [5.237, 7.856, 9.966], [5.766, 2.031, 3.24], [7.161, 7.751, 8.03], [0.119, 5.491, 8.922], [9.977, 7.804, 8.594], [4.404, 7.735, 3.523], [9.056, 10.11, 6.903], [2.326, 5.555, 2.887], [3.951, 6.191, 0.776], [10.091, 10.797, 0.52], [3.101, 0.54, 2.981], [9.922, 2.136, 6.017], [9.272, 6.064, 0.355]], "Sn": [[10.834, 3.46, 9.529], [8.403, 3.521, 6.573], [9.116, 9.21, 5.1], [4.187, 5.806, 3.868], [6.9, 6.489, 6.273], [6.891, 0.367, 2.943], [3.41, 9.486, 3.21], [8.52, 9.152, 8.578], [3.7, 2.264, 3.841], [2.6, 4.635, 1.031], [0.968, 4.615, 4.126], [3.275, 6.23, 7.16], [1.721, 9.147, 6.83], [5.103, 3.031, 6.699], [5.212, 8.811, 8.157], [6.339, 0.911, 8.623], [9.627, 1.729, 3.975], [9.734, 4.465, 1.637], [10.595, 6.444, 7.059], [10.871, 7.056, 10.279], [8.516, 1.173, 0.169], [6.583, 3.92, 3.497], [0.666, 10.724, 9.969], [8.603, 7.806, 1.594]], "Zn": [[4.506, 4.725, 9.403], [3.044, 2.067, 9.614], [4.706, 10.623, 5.697], [10.106, 0.843, 7.436], [1.609, 1.328, 1.902], [5.839, 5.5, 0.995], [6.254, 8.218, 3.717], [0.94, 7.191, 2.337], [7.043, 6.862, 9.914], [1.777, 3.346, 6.743], [7.735, 3.888, 9.78], [10.815, 9.866, 2.272]], "Zr": [[5.995, 9.263, 0.532], [3.187, 7.741, 10.601]]}}, "run_times": ["r²SCAN response to a field in our DFT code, 4 runs (99 to 102 atoms): 28 to 36 s each on one H100."]}